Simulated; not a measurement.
{"formula": "AuTi3S6", "space_group": "R-3", "property": "relaxed structure and formation energy", "method": {"name": "r²SCAN", "program": "dft", "known_error": "On compounds other than oxides and halides in our tests, it missed measured formation enthalpies by 0.06 eV per atom and volumes by 1.6% on average. Its competing phases and elements may have used any of our builds. Put on one zero, their energies agreed within 0.13 meV per atom in nine of ten, but about one magnetic run in fifty ended in another state."}, "notes": ["A learned potential took the relaxation's first steps, and DFT finished it. No distortion of lower symmetry was looked for, except any that an order of spins or orbitals brings, so the crystal may be unstable against one.", "The values with spin–orbit coupling rest on a further run, with no atom moved. All the others leave it out.", "The hull is built from a list of measured and predicted phases of these elements, in the same method. Most of those were relaxed by a learned potential and then loosely by DFT, which in a few left the potential's cell as it was.", "In our tests the cohesive energies of 22 transition metals missed by 0.4 eV per atom on average, and a compound carries its elements' errors in proportion.", "The states at the Fermi level are averaged over about 0.1 eV.", "A label such as Ti1 counts that element's sites, in the structure's order.", "The formation energy is relative to fcc Au, ω-Ti (lower in r²SCAN than its usual form) and orthorhombic S₈.", "Our list of phases has no other structure of this formula, so none was compared."], "values": {"formation_energy_eV_per_atom": -1.265, "energy_above_hull_meV_per_atom": 83, "cohesive_energy_eV_per_atom": 4.79, "band_gap_eV": 0.0, "states_at_fermi_level_per_eV_per_atom": 0.35, "unenhanced_sommerfeld_coefficient_mJ_per_K2_per_mol_of_atoms": 0.82, "density_g_per_cm3": 4.63, "volume_Å3_per_atom": 19.13, "magnetic_order": "none", "formation_energy_with_spin_orbit_eV_per_atom": -1.262, "band_gap_with_spin_orbit_eV": 0.0, "states_at_fermi_level_with_spin_orbit_per_eV_per_atom": 0.35, "dimensions_of_bonding": 3, "is_polar": false, "nearest_neighbours_Å": {"Ti–S": 2.42, "Au–S": 2.63}, "neighbours": {"Au": "6 S at 2.63 Å and 2 Ti at 3.13 Å [AuS₆ octahedron, angles 83 to 97°]", "Ti1": "6 S at 2.43 Å [TiS₆ octahedron]", "Ti2": "6 S (3 at 2.42 and 3 at 2.48 Å) and 1 Au at 3.13 Å [TiS₆ octahedron]", "S": "3 Ti (1 at 2.42, 1 at 2.43 and 1 at 2.48 Å) and 1 Au at 2.63 Å"}, "shortest_distances_of_other_pairs_Å": {"Ti–Ti": 3.44}, "lowest_mixture_of_other_formulas": [{"formula": "TiS2", "space_group": "P-3m1", "share_of_atoms": 0.9, "formation_energy_eV_per_atom": -1.498, "structure_is_from": "the Materials Project"}, {"formula": "Au", "share_of_atoms": 0.1}], "energy_above_that_mixture_meV_per_atom": 83}, "structure": {"cell": {"a": 5.959, "c": 18.662}, "sites": [["Au", "3a", 0, 0, 0], ["Ti", "3b", 0, 0, 0.5], ["Ti", "6c", 0, 0, 0.1679], ["S", "18f", -0.0003, 0.3381, 0.9095]], "relaxed_in": "r²SCAN", "before_relaxation": {"source": "a calculated one from the Alexandria database", "space_group": "R-3", "cell": {"a": 5.948, "c": 18.925}, "sites": [["Au", "3a", 0, 0, 0], ["Ti", "3b", 0, 0, 0.5], ["Ti", "6c", 0, 0, 0.1668], ["S", "18f", 0.0003, 0.3396, 0.9092]]}}, "notes_on_the_results": {"notes": ["Through its 6 S, Au shares faces with 2 Ti, and corners with 12 Ti. Through its 6 S, Ti1 shares edges with 6 Ti, and corners with 6 Au. Through its 6 S, Ti2 shares a face with 1 Au, edges with 6 Ti, and corners with 3 Au.", "No lower state came from starting with parallel or opposed spins."]}, "run_times": {"relaxation_and_ground_state": ["The learned potential PET-MAD, first guess at the structure, which DFT may not use (10 atoms): 14 s on 4 vCPUs (AMD EPYC).", "r²SCAN single point, 7 runs (10 atoms): from 8 s (196 k-points, light settings) to 20 s (196 k-points, spin-polarised, light settings) on 4 vCPUs (AMD EPYC), summing to 85 s.", "r²SCAN single point, 4 runs: from 9 s (10 atoms, 648 k-points) to 15 s (20 atoms, 98 k-points, spin-polarised, light settings) on 16 vCPUs (AMD EPYC), summing to 46 s.", "r²SCAN relaxation (10 atoms, 200 k-points, 8 steps): 12 s on 16 vCPUs (AMD EPYC).", "r²SCAN single point with band energies (10 atoms, 245 k-points, bands at 246 k-points): 10 s on 16 vCPUs (AMD EPYC).", "r²SCAN single point with density of states (10 atoms, 100 k-points, 800-point k-mesh for the density of states): 8 s on 16 vCPUs (AMD EPYC).", "r²SCAN+SOC single point with density of states (10 atoms, 100 k-points, 800-point k-mesh for the density of states): 24 s on 16 vCPUs (AMD EPYC).", "Together these used 33 vCPU-minutes."]}}